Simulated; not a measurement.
{"formula": "K3La3US8", "space_group": "R-3m", "property": "band gap", "method": {"name": "HSE06, without phonons or spin–orbit coupling", "program": "dft", "known_error": "We have no test on such magnets, and in our tests on four magnetic dioxides of actinides HSE06 missed the measured gap by 0.3 eV on average."}, "notes": ["The least direct gap is taken within one spin.", "Spin–orbit coupling, which is left out, splits a partly filled f shell, and may change this gap markedly.", "Coordinates of k are in the reciprocal axes of the conventional cell.", "The remaining notes are on the crystal's structure and ground state.", "A partly filled 5f shell has several states in r²SCAN, and a calculation can end in one that is up to 0.1 eV per atom above the lowest, with another gap and another ranking of the magnetic orders.", "The ground state's moments on uranium are the spins alone, without the orbital moments that spin–orbit coupling brings. The real moments on uranium, and their order, may be quite different, or they may vanish.", "r²SCAN puts the filled 5f levels of uranium too high and the empty ones too low, so the real gap may be much wider than r²SCAN's.", "r²SCAN+rVV10 can choose the wrong magnetic order, or give one to a crystal that really has none."], "caution": "The crystal's structure or ground state is in some doubt; see the notes after the results.", "structure": {"cell": {"a": 8.455, "c": 21.884}, "sites": [["K", "9d", 0.5, 0, 0.5], ["La", "9e", 0.5, 0, 0], ["U", "3a", 0, 0, 0], ["S", "6c", 0, 0, 0.2627], ["S", "18h", 0.1578, 0.8422, 0.0667]], "relaxed_in": "r²SCAN+rVV10", "starting_structure": "a calculated one from the Alexandria database"}, "values": {"band_gap_eV": 2.44, "gap_type": "indirect", "valence_top_at": "Γ", "conduction_bottom_at": "zone-boundary point k = (0, 0.5, 1)", "least_direct_gap_eV": 2.48, "least_direct_gap_at": "Γ", "band_gap_with_spin_orbit_eV": null}, "ground_state": {"method": "r²SCAN+rVV10", "program": "dft", "energy_above_hull_meV_per_atom": 40, "band_gap_eV": 0.58, "band_gap_with_spin_orbit_eV": 0.51, "magnetic_order": "ferromagnetic", "kind_of_order_is_decided_in_this_method": false}, "notes_on_the_results": {"notes": ["Both edges belong to the majority spin.", "HSE06 with spin–orbit coupling isn't set up here for magnets. The change that the coupling makes in r²SCAN+rVV10 would leave a gap of 2.37 eV, but what it does to this partly filled shell there needn't hold in HSE06.", "The remaining notes are on the crystal's structure and ground state.", "The magnetic order is undecided, since an order that lay near or below parallel spins in rougher runs has no final run on this structure.", "A distortion to a lower symmetry shifts atoms by up to 0.01 Å, which is averaged out in the structure that is given."]}, "run_times": {"this_property": ["HSE06 single point with band energies, with its SCF unconverged, 2 runs (15 atoms, 16 k-points, bands at 3 k-points, spin-polarised): 50 to 75 s each on 16 vCPUs (AMD EPYC).", "PBEsol+U single point, 2 runs (15 atoms, 6 k-points, spin-polarised): 14 s to 1.7 min each on 4 vCPUs (Intel Xeon).", "PBEsol+U search for the lowest filling of the orbitals (15 atoms, 6 k-points, spin-polarised, light settings): 40 s on 4 vCPUs (Intel Xeon).", "HSE06 single point with band energies (15 atoms, 16 k-points, bands at 3 k-points, spin-polarised): 4.3 min on 16 vCPUs (AMD EPYC).", "Together these used 1.9 vCPU-hours."]}}